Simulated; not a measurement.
{"material": "amorphous Si₆₈Al₃₂ oxynitride with 68% N", "family": "silicate glasses and oxynitrides", "design": {"base": "Si", "second": "Al", "second_percent": 32, "third": null, "third_percent": 0, "fourth": null, "fourth_percent": 0, "nitrogen": 68}, "nominal_atomic_percent": {"Al": 13.48, "N": 39.35, "O": 18.52, "Si": 28.65}, "method": "One cell of this glass, which learned potentials quenched from the melt and DFT then relaxed. One cell's values scatter about the glass's. Springs kept the hot anions from pairing. So fast a quench leaves more disorder than a real glass has, and the composition may really crystallise or unmix. VASP then calculated the cells in r²SCAN+rVV10 at one k-point, without spin. A cell counts as relaxed if no force is over 0.15 eV/Å. A learned potential proposes how the ions follow a strain or a field, and directions in which it slides are pinned. That can leave one cell's modulus a fifth too high. The moduli are Voigt's averages, an upper bound. Neighbours are counted within 1.32 times the cation's usual distance to its three nearest anions, and their means are over the cations. The mean bond length averages each kind of bond's median. The formation energy is from the elements' crystals and molecules, whose runs had their own cutoff and k-meshes, with no correction. The electrons' responses are plain r²SCAN's. The spectrum is of independent electrons on a finer mesh, with the empty bands raised by HSE06's shift. Tauc's line is fitted where α is 30,000 to 200,000 per cm, and no gap is given where it ends well below the cells' lowest transitions. The index is at 633 nm, from ε∞ in a finite field, with that spectrum's dispersion.", "check_against_measurements": {"summary": "Against measurements on dense films and bulk glasses of oxides and oxynitrides, this method's mean error, and its root-mean-square error in a change, were: density 1% low and 5% (45 cases); Young's modulus 18% low and 21% (29 cases); index 1% high and 3% (34 cases); dielectric constant κ 3% low and 37% (76 cases); Tauc gap 13% low and 23% (31 cases, and 1 with no value). Over amorphous materials of all sorts, they were 1% high and 2% for 50 bond lengths, and 1% high and 13% for 53 coordination numbers. No formation energy or thermal conductivity was compared.", "properties": {"density": {"bar": "met", "least_change_taken_as_resolved": "12%"}, "Young's modulus": {"bar": "missed, with an error in a change of 21% (23% among films), against a bar of 11% and 64% for predicting no change", "least_change_taken_as_resolved": "26%"}, "refractive index": {"bar": "missed, with an error in a change of 4.1% among films, against a bar of 3.5% and 19% for predicting no change", "least_change_taken_as_resolved": "7%"}, "dielectric constant κ": {"bar": "missed, with an error in a change of 37% (45% among films), against a bar of 15% and 90% for predicting no change", "least_change_taken_as_resolved": "45%"}, "Tauc gap": {"bar": "missed, with an error in a change of 23%, against a bar of 9% and 39% for predicting no change", "least_change_taken_as_resolved": "26%"}, "mean bond length": {"bar": "missed, with an error in a change of 2.7% among films, against a bar of 2% and 22% for predicting no change", "least_change_taken_as_resolved": "4%"}, "mean coordination number": {"bar": "missed, with an error in a change of 13% (15% among films), against a bar of 10% and 69% for predicting no change", "least_change_taken_as_resolved": "17%"}}}, "atoms_in_the_cell": {"Al": 14, "N": 40, "O": 19, "Si": 29}, "density_g_per_cm3": 2.932, "youngs_modulus_gpa": 202.254, "mean_coordination": 4.116, "mean_bond_length_angstrom": 1.77, "formation_energy_ev_per_atom": -1.696, "bulk_modulus_gpa": 139.237, "shear_modulus_gpa": 80.393, "failures": [], "structure_from_the_learned_potential": {"cubic_cell_side_angstrom": 10.537, "positions_angstrom": {"Al": [[4.956, 1.358, 0.88], [9.652, 6.638, 5.116], [9.511, 9.518, 10.23], [6.847, 5.025, 4.553], [0.285, 3.455, 0.358], [3.187, 1.051, 6.62], [6.631, 5.478, 7.621], [4.032, 4.659, 5.983], [8.802, 0.207, 8.06], [3.296, 9.734, 0.473], [4.479, 8.994, 4.949], [8.761, 8.26, 7.026], [2.801, 7.878, 3.061], [2.321, 1.525, 9.124]], "N": [[4.16, 2.429, 2.189], [5.849, 7.258, 1.274], [1.719, 0.244, 7.698], [8.873, 8.392, 4.934], [8.676, 2.754, 9.561], [9.802, 1.498, 7.253], [8.135, 5.268, 8.53], [1.66, 6.338, 10.255], [5.922, 1.776, 9.89], [10.053, 7.943, 0.689], [1.959, 3.728, 0.942], [0.086, 5.521, 4.019], [9.862, 5.006, 0.093], [4.91, 10.118, 1.256], [4.626, 3.028, 5.068], [4.096, 5.345, 0.023], [2.684, 5.9, 5.325], [3.834, 8.145, 10.08], [3.728, 2.014, 8.076], [2.448, 3.799, 3.799], [2.387, 6.183, 2.434], [5.394, 6.494, 8.752], [9.919, 6.83, 6.913], [1.814, 1.715, 5.608], [6.277, 1.516, 6.985], [1.37, 1.571, 2.705], [9.916, 9.234, 8.33], [4.633, 8.107, 3.276], [7.346, 1.63, 1.61], [8.154, 0.061, 9.754], [2.048, 7.867, 7.672], [2.91, 1.065, 0.259], [6.953, 6.768, 3.852], [5.146, 4.977, 3.335], [10.454, 10.468, 1.014], [4.571, 0.185, 5.688], [9.236, 0.479, 3.436], [8.578, 4.988, 5.665], [7.098, 9.41, 2.843], [8.048, 3.926, 3.439]], "O": [[9.719, 2.647, 1.624], [2.174, 8.943, 1.736], [4.401, 7.693, 6.404], [5.636, 3.945, 8.459], [0.741, 2.452, 9.411], [10.337, 4.112, 7.682], [6.65, 1.242, 4.215], [3.401, 4.91, 7.673], [7.445, 4.207, 0.752], [1.594, 9.08, 9.738], [0.171, 10.1, 5.609], [10.404, 2.926, 4.483], [2.64, 8.479, 4.885], [7.079, 7.352, 7.151], [5.789, 5.193, 6.094], [7.816, 9.9, 6.918], [5.536, 9.373, 7.944], [6.27, 9.08, 5.327], [0.291, 8.811, 3.263]], "Si": [[9.308, 5.317, 7.258], [9.879, 9.65, 4.305], [2.58, 2.202, 1.55], [0.049, 6.473, 0.164], [2.395, 7.637, 9.388], [4.188, 3.558, 3.46], [1.075, 9.26, 8.148], [9.97, 2.696, 8.383], [8.02, 3.218, 1.946], [9.467, 4.236, 4.354], [7.541, 1.493, 10.305], [5.562, 7.797, 7.612], [7.533, 0.547, 3.004], [0.502, 9.018, 1.65], [5.372, 2.209, 8.351], [5.666, 8.889, 2.005], [5.552, 6.544, 2.888], [7.315, 8.347, 4.223], [10.327, 1.125, 2.203], [4.918, 6.909, 10.449], [2.571, 5.326, 0.894], [1.812, 5.376, 3.894], [6.192, 10.276, 6.716], [0.632, 0.885, 6.461], [4.405, 4.992, 8.902], [5.542, 1.664, 5.357], [1.426, 2.501, 4.185], [8.385, 4.421, 9.951], [2.73, 7.356, 6.165]]}}, "structure_relaxed_by_dft": {"cubic_cell_side_angstrom": 10.521, "positions_angstrom": {"Al": [[4.918, 1.343, 0.862], [9.632, 6.629, 5.098], [9.486, 9.498, 10.217], [6.834, 5.019, 4.546], [0.281, 3.45, 0.361], [3.187, 1.072, 6.609], [6.643, 5.459, 7.594], [4.019, 4.651, 5.978], [8.789, 0.198, 8.049], [3.275, 9.708, 0.444], [4.462, 8.98, 4.942], [8.754, 8.249, 7.008], [2.785, 7.871, 3.051], [2.316, 1.532, 9.113]], "N": [[4.159, 2.413, 2.187], [5.848, 7.243, 1.271], [1.721, 0.254, 7.689], [8.856, 8.382, 4.921], [8.65, 2.753, 9.546], [9.78, 1.494, 7.239], [8.142, 5.289, 8.529], [1.65, 6.331, 10.237], [5.908, 1.778, 9.883], [10.04, 7.941, 0.687], [1.961, 3.72, 0.935], [0.08, 5.509, 4.012], [9.839, 4.998, 0.121], [4.898, 10.091, 1.22], [4.598, 3.021, 5.071], [4.096, 5.328, 0.023], [2.678, 5.878, 5.318], [3.837, 8.114, 10.061], [3.724, 2.025, 8.07], [2.442, 3.791, 3.777], [2.368, 6.178, 2.424], [5.401, 6.477, 8.733], [9.936, 6.834, 6.888], [1.814, 1.707, 5.592], [6.269, 1.517, 6.977], [1.365, 1.563, 2.703], [9.903, 9.208, 8.326], [4.621, 8.094, 3.266], [7.342, 1.624, 1.609], [8.134, 0.056, 9.736], [2.043, 7.864, 7.659], [2.911, 1.062, 0.259], [6.939, 6.756, 3.846], [5.146, 4.96, 3.33], [10.432, 10.465, 1.003], [4.571, 0.184, 5.696], [9.218, 0.475, 3.433], [8.562, 4.972, 5.676], [7.081, 9.4, 2.834], [8.029, 3.919, 3.443]], "O": [[9.697, 2.646, 1.623], [2.176, 8.943, 1.73], [4.389, 7.68, 6.398], [5.65, 3.936, 8.44], [0.732, 2.437, 9.406], [10.335, 4.109, 7.681], [6.637, 1.246, 4.21], [3.4, 4.918, 7.664], [7.42, 4.205, 0.756], [1.619, 9.084, 9.728], [0.174, 10.076, 5.603], [10.382, 2.915, 4.475], [2.624, 8.46, 4.873], [7.085, 7.339, 7.133], [5.779, 5.177, 6.081], [7.808, 9.885, 6.898], [5.539, 9.353, 7.945], [6.254, 9.06, 5.316], [0.303, 8.804, 3.255]], "Si": [[9.321, 5.326, 7.259], [9.863, 9.632, 4.297], [2.575, 2.198, 1.552], [0.043, 6.462, 0.179], [2.398, 7.618, 9.37], [4.179, 3.548, 3.452], [1.077, 9.256, 8.14], [9.946, 2.691, 8.372], [7.996, 3.214, 1.949], [9.446, 4.226, 4.358], [7.522, 1.488, 10.291], [5.564, 7.779, 7.599], [7.517, 0.549, 2.999], [0.506, 9.018, 1.638], [5.371, 2.204, 8.342], [5.649, 8.878, 1.991], [5.548, 6.528, 2.877], [7.303, 8.334, 4.208], [10.305, 1.123, 2.203], [4.923, 6.887, 10.431], [2.566, 5.315, 0.893], [1.805, 5.364, 3.887], [6.178, 10.258, 6.702], [0.63, 0.885, 6.449], [4.411, 4.975, 8.891], [5.537, 1.673, 5.353], [1.422, 2.496, 4.174], [8.368, 4.421, 9.944], [2.712, 7.336, 6.154]]}}, "run_times": ["melt and quench on the learned potential PET-MAD-S 1.6, 6 runs (97 to 102 atoms): 6,593 to 8,324 s each on 4 vCPUs (AMD EPYC).", "r²SCAN+rVV10 relaxation in VASP, 6 runs (97 to 102 atoms): 225 to 381 s each on 16 vCPUs (AMD EPYC, Intel Xeon).", "r²SCAN response to a field in VASP, 4 runs (97 to 102 atoms): 371 to 1,039 s each on 16 vCPUs (AMD EPYC, Intel Xeon).", "r²SCAN+rVV10 force constants in VASP, 4 runs (97 to 102 atoms): 329 to 453 s each on 16 vCPUs (AMD EPYC, Intel Xeon).", "r²SCAN+rVV10 elastic constants in VASP, 6 runs (97 to 102 atoms): 447 to 758 s each on 16 vCPUs (AMD EPYC, Intel Xeon).", "HSE06 levels in VASP, 4 runs (97 to 102 atoms): 77 to 129 s each on 16 vCPUs (AMD EPYC, Intel Xeon).", "r²SCAN optical spectrum in VASP, 4 runs (97 to 102 atoms): 241 to 420 s each on 16 vCPUs (AMD EPYC, Intel Xeon)."]}